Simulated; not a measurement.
{"formula": "Ca2H3B5O11", "space_group": "C2", "property": "refractive index and optical absorption", "method": {"name": "r²SCAN by independent particles, moved to HSE06's gap, without excitons, local fields, phonons or spin–orbit coupling", "program": "dft", "known_error": "In our tests on 54 crystals with direct gaps over 1.2 eV, it missed the refractive index measured below the gap by 3% on average, while Abbe numbers were about a quarter too high, and absorption near the edge was often only half the measured."}, "notes": ["The onsets share the error of HSE06's gap. In our tests on 19 crystals other than halides to which it gave over 6 eV, HSE06 missed the measured gap, mostly an edge of absorption, by 0.65 eV on average, and was usually too narrow.", "The remaining notes are on the crystal's structure and ground state.", "The gap in r²SCAN is typically 20 to 30% too narrow, by our tests."], "values": {"refractive_index_at_long_wavelengths": 1.62, "electronic_permittivity": 2.62, "refractive_index_at_589_nm": 1.63, "refractive_index_at_589_nm_by_polarisation": {"at 61° from c": 1.61, "along b": 1.62, "at 24° from a": 1.66}, "birefringence_at_long_wavelengths": 0.047, "birefringence_at_589_nm": 0.049, "abbe_number": 83, "onset_of_direct_absorption_at_1_per_μm_eV": 7.75, "onset_above_band_gap_eV": 0.38, "onset_of_direct_absorption_at_10_per_μm_eV": 8.6, "direct_absorption_at_589_nm_per_μm": 0, "efficiency_of_an_ideal_solar_cell_0.5_μm_thick_by_direct_absorption_percent": 0.0}, "measured": ["Measured on Ca2B5O9(OH)(H2O) (tyretskite, P-1): refractive index 1.67 (at 589 nm, greatest principal value).", "Measured on Ca2B5O9(OH)(H2O) (tyretskite, P-1): refractive index 1.642 (at 589 nm, middle principal value).", "Measured on Ca2B5O9(OH)(H2O) (tyretskite, P-1): refractive index 1.637 (at 589 nm, least principal value)."], "structure": {"cell": {"a": 10.096, "b": 7.736, "c": 6.181, "beta": 126.83}, "sites": [["Ca", "4c", 0.2108, 0, 0.9283], ["H", "2a", 0, 0.7306, 0], ["H", "4c", 0.0027, 0.6964, 0.2802], ["B", "2b", 0, 0.3835, 0.5], ["B", "4c", 0.0708, 0.2081, 0.2514], ["B", "4c", 0.23, 0.4679, 0.4787], ["O", "2a", 0, 0.1169, 0], ["O", "4c", 0.0575, 0.289, 0.7445], ["O", "4c", 0.0782, 0.7278, 0.9075], ["O", "4c", 0.1466, 0.0741, 0.468], ["O", "4c", 0.1436, 0.496, 0.5812], ["O", "4c", 0.1944, 0.3366, 0.3036]], "relaxed_in": "r²SCAN", "starting_structure": "a calculated one from the Open Quantum Materials Database"}, "ground_state": {"method": "r²SCAN", "program": "dft", "energy_above_hull_meV_per_atom": 5, "magnetic_order": "none"}, "notes_on_the_results": {"notes": ["Every transition is moved up by 1.18 eV, which makes the least direct gap 7.55 eV, as in HSE06. The band gap in HSE06 is 7.37 eV, and without phonons nothing is absorbed between the two.", "The transition across r²SCAN's least direct gap, at Γ, is weak: its Kane energy 2|p|²/m is 0.74 eV, as a mean over polarisations. The first transition at that point whose mean Kane energy is 1 eV or more lies 0.62 eV higher.", "Some polarisation reaches 1 per μm at 7.59 eV, and at 8.08 eV all of them do, a spread of 0.50 eV. The first polarisation lies along a and the last nearly perpendicular to the ab plane, 81° apart.", "Up to 15 eV, the mean ε₂, smoothed by 0.1 eV, has a peak of 2.9 at 11.3 eV."]}, "run_times": {"this_property": ["HSE06 single point with band energies (21 atoms, 3×3×3 k-mesh, bands at 5 k-points): 21 s on 16 vCPUs (Intel Xeon).", "r²SCAN single point with independent-particle optics (21 atoms, 105 k-points, 114 bands, k·p interpolation between the k-points): 50 s on 4 vCPUs (AMD EPYC).", "r²SCAN single point with independent-particle optics (21 atoms, 105 k-points, 1 k-point for the optics, 47 empty bands): 22 s on 4 vCPUs (AMD EPYC).", "Together these used 10 vCPU-minutes."]}}